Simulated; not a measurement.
{"formula": "EuF3", "space_group": "Pnma", "property": "a calculation that gave no result", "of": "relaxed structure and ground state", "method": {"name": "r²SCAN", "program": "VASP 6.6.1", "in_general": "The crystal is relaxed with density functional theory in VASP, a plane-wave PAW code, using r²SCAN, a meta-GGA functional, with spin. DFT starts from a learned potential's guess (PET-MAD or PET-OMat) where that lies near the starting structure, and from the starting structure too where the guess goes far. A few collinear magnetic orders are tried wherever a moment survives, and the relaxation keeps the starting symmetry unless such an order lowers it. All this is at 0 K, for perfectly ordered crystals, without zero-point energy, spin–orbit coupling, a Hubbard U or long-range dispersion forces. VASP gives the energies, forces and stresses, and our own optimiser moves the atoms and the cell, with the stress corrected for the finite cutoff."}, "notes": ["Its times may leave out other runs that it had begun."], "structure": {"relaxed_in": null, "starting_structure": "a measured one from the Crystallography Open Database", "before_relaxation": {"space_group": "Pnma", "cell": {"a": 6.616, "b": 7.013, "c": 4.392}, "sites": [["Eu", "4c", 0.135, 0.25, 0.063], ["F", "4c", 0.478, 0.25, 0.924], ["F", "8d", 0.171, 0.565, 0.893]]}}, "notes_on_the_results": {"notes": ["It was stopped before it finished."]}, "run_times": {"this_calculation": ["VASP, r²SCAN single point, 8 runs (16 atoms, spin-polarised, light settings): from 28 min to 3.0 h (both of those: 48 k-points) on 4 vCPUs, summing to 11 h.", "VASP, r²SCAN single point, 9 runs (spin-polarised): from 8.8 min to 6.0 h (both of those: 32 atoms, 24 k-points, light settings) on 16 vCPUs, summing to 19 h.", "The learned potential PET-OMat, finite-difference Hessian to precondition DFT's relaxation, 3 runs: from 11 s (16 atoms) to 13 s (32 atoms) on 4 vCPUs, summing to 36 s.", "VASP, r²SCAN relaxation, 2 runs (spin-polarised, 6 steps): 53 min (16 atoms, 48 k-points) and 2.8 h (32 atoms, 24 k-points) on 16 vCPUs (AMD EPYC).", "VASP, r²SCAN relaxation (32 atoms, 24 k-points, spin-polarised, 7 steps): 2.5 h on 32 vCPUs (Intel Xeon).", "VASP, r²SCAN single point, unfinished (32 atoms, 24 k-points, spin-polarised, light settings): 6.0 h on 4 vCPUs (AMD EPYC).", "VASP, r²SCAN single point, unfinished, 2 runs (32 atoms, spin-polarised): 6.0 h (3×3×3 k-mesh, light settings) and 6.0 h (60 k-points) on 16 vCPUs (AMD EPYC).", "Together these used 707 vCPU-hours."]}}